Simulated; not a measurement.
{"formula": "BaIn6Bi2", "space_group": "P4/mmm", "property": "Bader charges", "method": {"name": "r²SCAN+rVV10, with Bader's analysis of the density", "program": "our DFT code", "known_error": "In our tests on over 100 crystals, our DFT code's and VASP's mean charges of an element differed by 0.01 e in the median, and by about 0.3 e at most, in perchlorates, where our DFT code's match a calculation with all the electrons."}, "notes": ["A Bader charge is not an oxidation state: in a salt it's usually smaller, and in an alloy it also counts how the atoms share the space.", "Our own script averages the atoms' charges, and gives any maximum of the density on a bond between two like atoms of a non-metal or metalloid to those atoms.", "Electrons between the atoms, as in an electride, count as an atom's unless the density has a maximum there.", "The values leave out spin–orbit coupling."], "structure": {"cell": {"a": 4.703, "c": 12.351}, "sites": [["Ba", "1a", 0, 0, 0], ["In", "1b", 0, 0, 0.5], ["In", "1d", 0.5, 0.5, 0.5], ["In", "4i", 0, 0.5, 0.3079], ["Bi", "2h", 0.5, 0.5, 0.1287]], "relaxed_in": "r²SCAN+rVV10", "starting_structure": "a calculated one from the Alexandria database"}, "values": {"mean_charges_e": {"Ba": 1.26, "In": 0.05, "Bi": -0.78}, "mean_basin_volumes_Å3": {"Ba": 30.4, "In": 27.1, "Bi": 40.0}}, "ground_state": {"method": "r²SCAN+rVV10", "program": "our DFT code", "energy_above_hull_meV_per_atom": 73, "magnetic_order": "none"}, "run_times": {"this_property": ["Our DFT code, r²SCAN+rVV10 single point with Bader charges (9 atoms, 324 k-points): 58 s on 4 vCPUs (Intel Xeon)."]}}